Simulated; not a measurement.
{"material": "amorphous In₅₆Hf₁₈Al₁₅Sn₁₁ oxide", "family": "amorphous oxide semiconductors", "design": {"base": "In", "second": "Hf", "second_percent": 18, "third": "Al", "third_percent": 15, "fourth": "Sn", "fourth_percent": 11}, "nominal_atomic_percent": {"Al": 5.67, "Hf": 6.81, "In": 21.17, "O": 62.19, "Sn": 4.16}, "method": "One cell of this glass, which learned potentials quenched from the melt and DFT then relaxed. One cell's values scatter about the glass's. Springs kept the hot anions from pairing. So fast a quench leaves more disorder than a real glass has, and the composition may really crystallise or unmix. VASP then calculated the cells in r²SCAN+rVV10 at one k-point, without spin. A cell counts as relaxed if no force is over 0.15 eV/Å. A learned potential proposes how the ions follow a strain or a field, and directions in which it slides are pinned. That can leave one cell's modulus a fifth too high. The moduli are Voigt's averages, an upper bound. Neighbours are counted within 1.32 times the cation's usual distance to its three nearest anions, and their means are over the cations. The mean bond length averages each kind of bond's median. The formation energy is from the elements' crystals and molecules, whose runs had their own cutoff and k-meshes, with no correction. The electrons' responses are plain r²SCAN's. The spectrum is of independent electrons on a finer mesh, with the empty bands raised by HSE06's shift. Tauc's line is fitted where α is 30,000 to 200,000 per cm, and no gap is given where it ends well below the cells' lowest transitions. The index is at 633 nm, from ε∞ in a finite field, with that spectrum's dispersion.", "check_against_measurements": {"summary": "Against measurements on dense films and bulk glasses of oxides and oxynitrides, this method's mean error, and its root-mean-square error in a change, were: density 1% low and 5% (45 cases); Young's modulus 18% low and 21% (29 cases); index 1% high and 3% (34 cases); dielectric constant κ 3% low and 37% (76 cases); Tauc gap 13% low and 23% (31 cases, and 1 with no value). Over amorphous materials of all sorts, they were 1% high and 2% for 50 bond lengths, and 1% high and 13% for 53 coordination numbers. No formation energy or thermal conductivity was compared.", "properties": {"density": {"bar": "met", "least_change_taken_as_resolved": "12%"}, "Young's modulus": {"bar": "missed, with an error in a change of 21% (23% among films), against a bar of 11% and 64% for predicting no change", "least_change_taken_as_resolved": "26%"}, "refractive index": {"bar": "missed, with an error in a change of 4.1% among films, against a bar of 3.5% and 19% for predicting no change", "least_change_taken_as_resolved": "7%"}, "dielectric constant κ": {"bar": "missed, with an error in a change of 37% (45% among films), against a bar of 15% and 90% for predicting no change", "least_change_taken_as_resolved": "57%"}, "mean bond length": {"bar": "missed, with an error in a change of 2.7% among films, against a bar of 2% and 22% for predicting no change", "least_change_taken_as_resolved": "4%"}, "mean coordination number": {"bar": "missed, with an error in a change of 13% (15% among films), against a bar of 10% and 69% for predicting no change", "least_change_taken_as_resolved": "17%"}}}, "atoms_in_the_cell": {"Al": 6, "Hf": 6, "In": 22, "O": 64, "Sn": 5}, "density_g_per_cm3": 6.913, "youngs_modulus_gpa": 140.284, "mean_coordination": 5.718, "mean_bond_length_angstrom": 2.099, "formation_energy_ev_per_atom": -2.338, "static_dielectric_constant": 14.948, "refractive_index": 2.036, "bulk_modulus_gpa": 136.121, "shear_modulus_gpa": 52.808, "electronic_dielectric_constant": 3.984, "hse06_gap_between_levels_at_gamma_ev": 3.05, "failures": [], "structure_from_the_learned_potential": {"cubic_cell_side_angstrom": 10.911, "positions_angstrom": {"Al": [[9.961, 4.97, 9.237], [8.286, 10.444, 5.438], [0.507, 1.875, 9.047], [5.583, 4.512, 6.867], [8.53, 9.166, 1.322], [5.062, 5.186, 9.954]], "Hf": [[10.505, 9.266, 3.994], [10.552, 1.746, 3.913], [4.375, 6.716, 4.154], [8.467, 2.46, 7.066], [5.567, 1.459, 5.075], [2.964, 4.718, 1.833]], "In": [[7.147, 3.157, 10.305], [5.775, 8.787, 10.45], [2.63, 6.895, 10.259], [1.94, 4.519, 8.644], [10.414, 3.285, 0.942], [8.097, 6.977, 4.054], [6.358, 4.14, 2.398], [8.149, 6.138, 0.577], [10.544, 8.009, 9.811], [8.787, 0.114, 9.492], [10.06, 4.899, 5.683], [0.141, 10.239, 7.112], [2.744, 8.941, 1.744], [7.693, 1.279, 2.471], [8.383, 7.632, 7.352], [5.683, 9.666, 3.149], [2.592, 10.064, 9.133], [1.584, 7.179, 6.838], [4.587, 0.962, 0.879], [4.82, 7.269, 7.595], [5.916, 10.336, 7.641], [2.623, 3.961, 5.414]], "O": [[1.014, 8.584, 8.283], [4.759, 5.435, 2.543], [0.6, 5.989, 9.358], [6.667, 3.194, 6.461], [1.748, 0.018, 4.216], [10.206, 10.848, 2.707], [4.769, 6.965, 10.252], [9.46, 4.147, 7.729], [7.518, 8.049, 0.41], [2.394, 6.742, 1.505], [3.896, 3.86, 7.147], [9.988, 0.12, 5.217], [9.036, 8.43, 2.827], [5.17, 5.701, 5.638], [8.847, 8.774, 5.399], [8.966, 4.354, 10.669], [3.277, 4.836, 10.593], [8.365, 6.082, 5.927], [9.599, 2.875, 5.356], [2.331, 0.073, 1.508], [7.934, 5.478, 2.574], [4.41, 9.125, 8.652], [3.631, 8.639, 3.603], [6.381, 2.223, 1.08], [3.934, 0.76, 9.829], [6.59, 2.632, 3.761], [9.761, 1.395, 0.058], [4.879, 10.341, 5.345], [3.475, 2.776, 1.793], [9.852, 9.665, 0.173], [1.126, 5.119, 6.526], [9.404, 9.366, 8.239], [0.904, 8.769, 5.557], [5.826, 5.528, 8.298], [7.302, 10.372, 1.639], [7.892, 1.973, 8.918], [2.26, 10.655, 7.073], [6.511, 8.387, 7.12], [1.905, 8.766, 10.698], [0.278, 3.482, 9.769], [4.655, 0.648, 3.02], [10.232, 1.189, 7.916], [2.685, 5.427, 3.909], [0.86, 8.496, 2.664], [6.141, 7.721, 3.762], [3.456, 7.794, 5.968], [5.17, 3.353, 9.536], [2.984, 6.353, 8.229], [10.413, 6.363, 4.089], [7.618, 0.513, 6.695], [1.044, 0.413, 9.886], [2.019, 2.46, 8.228], [6.381, 4.932, 0.256], [10.163, 6.877, 0.741], [4.985, 1.195, 7.109], [7.161, 0.061, 4.202], [0.778, 1.915, 2.042], [6.815, 10.348, 9.538], [3.837, 2.377, 4.711], [9.029, 6.6, 9.086], [1.304, 2.753, 4.34], [0.869, 4.648, 1.81], [9.242, 2.629, 2.637], [4.708, 9.62, 1.108]], "Sn": [[4.007, 2.199, 8.431], [0.416, 6.551, 2.312], [0.332, 0.228, 0.906], [2.939, 9.731, 5.351], [2.659, 1.493, 3.164]]}}, "structure_relaxed_by_dft": {"cubic_cell_side_angstrom": 10.89, "positions_angstrom": {"Al": [[9.962, 4.946, 9.23], [8.246, 10.415, 5.416], [0.52, 1.882, 8.96], [5.585, 4.518, 6.85], [8.504, 9.129, 1.316], [5.077, 5.173, 9.94]], "Hf": [[10.468, 9.236, 3.986], [10.564, 1.74, 3.937], [4.342, 6.723, 4.137], [8.451, 2.454, 7.053], [5.598, 1.461, 5.055], [2.977, 4.7, 1.799]], "In": [[7.156, 3.147, 10.287], [5.765, 8.771, 10.423], [2.651, 6.904, 10.23], [1.957, 4.516, 8.624], [10.396, 3.274, 0.95], [8.066, 6.939, 4.061], [6.361, 4.107, 2.402], [8.145, 6.118, 0.578], [10.552, 7.986, 9.829], [8.743, 0.104, 9.525], [10.046, 4.883, 5.678], [0.104, 10.21, 7.097], [2.727, 8.929, 1.737], [7.763, 1.255, 2.416], [8.372, 7.614, 7.362], [5.675, 9.65, 3.119], [2.561, 10.065, 9.123], [1.576, 7.164, 6.8], [4.613, 0.958, 0.861], [4.809, 7.253, 7.555], [5.867, 10.315, 7.609], [2.647, 3.978, 5.395]], "O": [[0.988, 8.55, 8.249], [4.75, 5.387, 2.566], [0.623, 5.955, 9.387], [6.652, 3.195, 6.427], [1.729, 0.046, 4.206], [10.154, 10.835, 2.714], [4.776, 6.946, 10.254], [9.449, 4.131, 7.723], [7.522, 8.024, 0.366], [2.422, 6.733, 1.492], [3.896, 3.879, 7.143], [9.955, 0.108, 5.212], [8.983, 8.412, 2.834], [5.14, 5.715, 5.636], [8.829, 8.749, 5.409], [8.962, 4.344, 10.656], [3.289, 4.82, 10.56], [8.342, 6.058, 5.942], [9.602, 2.856, 5.361], [2.309, 0.064, 1.488], [7.925, 5.46, 2.576], [4.367, 9.098, 8.633], [3.615, 8.642, 3.595], [6.394, 2.2, 1.073], [3.885, 0.776, 9.811], [6.638, 2.6, 3.745], [9.615, 1.367, 0.18], [4.87, 10.326, 5.35], [3.473, 2.753, 1.734], [9.843, 9.631, 0.201], [1.127, 5.103, 6.52], [9.365, 9.358, 8.254], [0.893, 8.761, 5.537], [5.836, 5.523, 8.288], [7.273, 10.341, 1.59], [7.875, 1.954, 8.895], [2.229, 10.653, 7.066], [6.501, 8.374, 7.123], [1.85, 8.756, 10.669], [0.269, 3.44, 9.755], [4.64, 0.648, 3.009], [10.193, 1.197, 7.876], [2.639, 5.466, 3.888], [0.854, 8.472, 2.668], [6.117, 7.699, 3.732], [3.441, 7.79, 5.94], [5.177, 3.341, 9.523], [2.978, 6.356, 8.204], [10.399, 6.35, 4.104], [7.554, 0.541, 6.632], [0.976, 0.438, 9.864], [2.023, 2.46, 8.175], [6.377, 4.914, 0.275], [10.159, 6.854, 0.777], [4.975, 1.213, 7.088], [7.143, 0.041, 4.155], [0.785, 1.908, 2.052], [6.767, 10.345, 9.509], [3.876, 2.416, 4.671], [9.043, 6.579, 9.078], [1.328, 2.765, 4.346], [0.896, 4.622, 1.806], [9.261, 2.657, 2.675], [4.685, 9.603, 1.089]], "Sn": [[4.007, 2.207, 8.413], [0.451, 6.516, 2.337], [0.311, 0.23, 0.917], [2.925, 9.738, 5.345], [2.671, 1.505, 3.147]]}}, "run_times": ["melt and quench on the learned potential PET-MAD-S 1.6 (with VASP's single points, to correct its pressure), 6 runs (98 to 103 atoms): 2,595 to 11,255 s each on 16 vCPUs (AMD EPYC, Intel Xeon).", "r²SCAN+rVV10 relaxation in VASP, 6 runs (98 to 103 atoms): 611 to 6,305 s each on 16 vCPUs (AMD EPYC, Intel Xeon).", "r²SCAN response to a field in VASP, 4 runs (98 to 103 atoms): 1,454 to 2,231 s each on 16 vCPUs (AMD EPYC).", "r²SCAN+rVV10 force constants in VASP, 4 runs (98 to 103 atoms): 737 to 1,253 s each on 16 vCPUs (AMD EPYC).", "r²SCAN+rVV10 elastic constants in VASP, 6 runs (98 to 103 atoms): 1,120 to 1,884 s each on 16 vCPUs (AMD EPYC, Intel Xeon).", "HSE06 levels in VASP, 4 runs (98 to 103 atoms): 311 to 402 s each on 16 vCPUs (AMD EPYC).", "r²SCAN optical spectrum in VASP, 4 runs (98 to 103 atoms): 1,322 to 2,873 s each on 16 vCPUs (AMD EPYC, Intel Xeon)."]}